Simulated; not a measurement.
{"formula": "SrRuO3", "space_group": "I4/mcm", "property": "plasma frequency and Fermi velocity", "method": {"name": "r²SCAN", "program": "The DFT code and BoltzTraP2 26.3.1", "known_error": "In our tests on 28 metals, its plasma frequencies missed the measured ones by 13% in the median and were mostly too high, most of all in the magnets Fe and FeSn, at 1.7 and 2.6 times the measured."}, "notes": ["BoltzTraP2 interpolated the bands from 405 irreducible k-points. The sums over the Fermi surface are at 300 K, without spin–orbit coupling. The plasma frequency is Drude's, unscreened. All electrons are taken to have one mean free path λ, which isn't calculated. Correlations that make electrons heavier are left out.", "These are the figures of the magnetic order that is given, and can change much with that order.", "The remaining notes are on the crystal's structure and ground state.", "A real form can lie above another if it is made at high pressure or temperature. DFT can also misrank two forms, as r²SCAN puts rutile above anatase, and hcp Co above bcc.", "Without a U, r²SCAN can turn an insulating oxide or halide with moments into a metal.", "r²SCAN can give a metal moments that are too large, or that the real one lacks, and can choose the wrong order."], "caution": "The crystal's structure or ground state is in some doubt; see the notes after the results.", "values": {"plasma_frequency_eV": 3.02, "rms_fermi_velocity_1e5_m_per_s": 4.42, "resistivity_times_mean_free_path_1e-16_ohm_m2": 24.7, "lowest_plasma_frequency_eV": 3.0, "highest_plasma_frequency_eV": 3.03, "resistivity_times_mean_free_path_along_best_axis_1e-16_ohm_m2": 24.6, "resistivity_times_mean_free_path_along_worst_axis_1e-16_ohm_m2": 25.0, "spin_polarisation_of_current_percent": -96}, "measured": ["Measured on SrRuO3 (Pnma): plasma energy 3.41 eV (film, Drude-Lorentz fit to ellipsometry)."], "structure": {"cell": {"a": 5.515, "c": 7.977}, "sites": [["Sr", "4b", 0, 0.5, 0.25], ["Ru", "4c", 0, 0, 0], ["O", "4a", 0, 0, 0.25], ["O", "8h", 0.2054, 0.7054, 0]], "relaxed_in": "r²SCAN", "starting_structure": "a calculated one from the Materials Project"}, "ground_state": {"method": "r²SCAN", "program": "dft", "energy_above_hull_meV_per_atom": 6, "magnetic_order": "ferromagnetic"}, "notes_on_the_results": {"notes": ["The plasma frequency is 3.03 eV in the ab plane and 3.00 along c, with a root mean square of 3.02.", "The resistivity times λ is 24.6 × 10⁻¹⁶ Ω m² in the ab plane and 25.0 along c, with a harmonic mean of 24.7.", "The mean plasma frequency is 0.44 eV for the majority spin and 2.98 eV for the minority spin, which add in squares. In these sums the two spins have 0.01 and 0.21 states per eV and atom, with root-mean-square velocities of 3.76 and 4.43 × 10⁵ m/s. With one relaxation time, the current's spin polarisation is 96%, in favour of the minority spin.", "The remaining notes are on the crystal's structure and ground state.", "The crystal lies 6 meV per atom above another structure of this formula, one from the Materials Project in space group Pnma.", "The Ru ions lie on a symmetry axis and, by a rough count from the net moment, may have their d level partly filled, and no run started from a Jahn–Teller distortion that alternates from ion to ion. So r²SCAN could have missed a gap that needs such a distortion, or an order of the orbitals or charges.", "The ground state leaves out spin–orbit coupling, which is strong on Ru, and can change or remove the moments, and with them the order and any gap."]}, "run_times": {"this_property": ["r²SCAN single point with band energies, 5 runs (10 atoms, 784 k-points, spin-polarised): from 21 s (bands at 163 k-points) to 43 s (bands at 405 k-points) on 16 vCPUs, summing to 2.5 min.", "BoltzTraP2, band interpolation and Boltzmann transport, 3 runs (10 atoms, 9 bands): from 7 s (66 irreducible k-points) to 10 s (405 irreducible k-points) on 4 vCPUs (AMD EPYC), summing to 24 s.", "Together these used 42 vCPU-minutes."]}}